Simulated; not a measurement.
{"formula": "Sr3MgGe2O8", "space_group": "P-3m1", "property": "orbital make-up of the electronic states", "method": {"name": "r²SCAN, with Löwdin's projections of the states", "program": "our DFT code", "known_error": "In our tests on 61 crystals, our DFT code and VASP agreed within 0.05 eV on a centre and 1 point on a share nine times in ten, but another choice of orbitals often changes a share by 10 to 60% of itself, and typically moves a centre by 0.1 eV, or by 0.3 for an early metal's d and 0.7 for a metal's p."}, "notes": ["Our DFT code projects the states on free atoms' orbitals, made orthogonal by Löwdin's method, and our own script averages over energy, so counts and shares are approximate.", "A shell's centre is the mean energy of the middle 80% of its filled states, over all its element's atoms, and its marks are the means around their 10% and 90% points. Its count includes its share of the bonds, so a formally empty shell has one too.", "What a shell has below the lowest energy that is counted, as in the 2s bands of N, O and F, is left out, so its count can be short.", "Energies are from the valence-band top, and states are counted down to −12 eV, or −17 for Ge 4s. A shell may have gaps between its marks, so its centre is a mean and needn't be a level. Weight in a distant band can pull a mark far out, and the centre too.", "The shares of the highest filled and the lowest empty state are means over any states that are degenerate with them. Those within 0.3 eV can differ, since a flatter band nearby can outweigh that state.", "The empty d shell of Sr is projected on for the shares, and not for the counts.", "The d shell of Sr is wide enough to take in part of the neighbours' states, so its weight in the filled states can be too high.", "The remaining notes are on the crystal's structure and ground state.", "The gap in r²SCAN is typically 20 to 30% too narrow, by our tests."], "caution": "Some of these results are doubtful; see the notes after them.", "structure": {"cell": {"a": 5.572, "c": 7.047}, "sites": [["Sr", "1a", 0, 0, 0], ["Sr", "2d", "1/3", "2/3", 0.354], ["Mg", "1b", 0, 0, 0.5], ["Ge", "2d", "1/3", "2/3", 0.7865], ["O", "2d", "1/3", "2/3", 0.0288], ["O", "6i", 0.1674, 0.8326, 0.6825]], "relaxed_in": "r²SCAN", "starting_structure": "a calculated one from the Alexandria database"}, "values": {"filled_shells": {"Ge 4s": {"electrons_per_atom": 0.5, "centre_eV": -6.32, "lower_mark_eV": -7.4, "upper_mark_eV": -5.8}, "Ge 4p": {"electrons_per_atom": 1.0, "centre_eV": -3.38, "lower_mark_eV": -4.1, "upper_mark_eV": -2.1}, "O 2p": {"electrons_per_atom": 5.2, "centre_eV": -1.69, "lower_mark_eV": -4.3, "upper_mark_eV": -0.4}}, "shares_within_0.3_eV_of_the_valence_band_top_percent": {"O 2p": 97, "Sr 4d": 2, "the rest": 1}, "shares_within_0.3_eV_of_the_conduction_band_bottom_percent": {"O 2p": 11, "Ge 4s": 9, "Sr 4d": 5, "Ge 4p": 1, "the rest": 74}, "shares_of_the_highest_filled_state_percent": {"O 2p": 99, "the rest": 1}, "shares_of_the_lowest_empty_state_percent": {"Ge 4s": 9, "O 2p": 8, "Sr 4d": 4, "Ge 4p": 1, "the rest": 78}}, "ground_state": {"method": "r²SCAN", "program": "our DFT code", "energy_above_hull_meV_per_atom": 19, "magnetic_order": "none"}, "notes_on_the_results": {"notes": ["The rest of the states lies in shells that aren't named, such as most elements' outer s, or in no orbital, as between the atoms. At the conduction-band bottom it is so large that the named shells are a poor description. Most metals' empty p shells aren't projected on, so their neighbours' counts and shares take in part of that weight.", "The remaining notes are on the crystal's structure and ground state.", "Another structure of this formula, one built by analogy with a form of Sr₃MgSi₂O₈, in space group C2/c, lies 19 meV per atom below the crystal."]}, "run_times": {"this_property": ["Our DFT code, r²SCAN single point with density of states, 2 runs (14 atoms, 100 k-points, 1,152-point k-mesh for the density of states): 12 s each on 16 vCPUs (AMD EPYC).", "Of these, the runs added for the analysis of the shells (methods run: r²SCAN) used 3.2 vCPU-minutes.", "Of these, the runs added for the analysis of the band edges (methods run: r²SCAN) used 3.2 vCPU-minutes.", "A calculation may also rest on runs that weren't added for it."]}}